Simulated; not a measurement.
{"formula": "TiMo7", "space_group": "P4/mmm", "property": "orbital make-up of the electronic states", "method": {"name": "r²SCAN, with Löwdin's projections of the states", "program": "our DFT code", "known_error": "In our tests on 61 crystals, our DFT code and VASP agreed within 0.05 eV on a centre and 1 point on a share nine times in ten, but another choice of orbitals often changes a share by 10 to 60% of itself, and typically moves a centre by 0.1 eV, or by 0.3 for an early metal's d and 0.7 for a metal's p."}, "notes": ["Our DFT code projects the states on free atoms' orbitals, made orthogonal by Löwdin's method, and our own script averages over energy, so counts and shares are approximate.", "A shell's centre is the mean energy of the middle 80% of its filled states, over all its element's atoms, and its marks are the means around their 10% and 90% points. Its count includes its share of the bonds, so a formally empty shell has one too.", "Energies are from the Fermi level, and states are counted down to −17 eV. A shell may have gaps between its marks, so its centre is a mean and needn't be a level. Weight in a distant band can pull a mark far out, and the centre too.", "Densities of states are of both spins, and are converged to about 5%, except beside narrow peaks and in dips. Those at the Fermi level are averaged over about 0.1 eV, so beside a steep edge they take in its tail.", "The rest of the states lies in shells that aren't named, such as most elements' outer s, or in no orbital, as between the atoms. Most metals' empty p shells aren't projected on, so their neighbours' counts and shares take in part of that weight."], "structure": {"cell": {"a": 4.449, "c": 6.305}, "sites": [["Ti", "1a", 0, 0, 0], ["Mo", "1b", 0, 0, 0.5], ["Mo", "1c", 0.5, 0.5, 0], ["Mo", "1d", 0.5, 0.5, 0.5], ["Mo", "4i", 0, 0.5, 0.2515]], "relaxed_in": "r²SCAN", "starting_structure": "a calculated one from the Open Quantum Materials Database"}, "values": {"filled_shells": {"Ti 3d": {"electrons_per_atom": 2.8, "centre_eV": -1.78, "lower_mark_eV": -3.9, "upper_mark_eV": -0.5}, "Mo 4d": {"electrons_per_atom": 5.2, "centre_eV": -2.61, "lower_mark_eV": -4.4, "upper_mark_eV": -0.9}}, "states_at_the_fermi_level_per_eV_per_atom": 0.49, "mean_states_per_eV_per_atom_in_ranges_from_the_fermi_level": {"−1.5 to 0 eV": 0.99, "−0.3 to 0 eV": 0.53, "0 to 0.3 eV": 0.47, "0 to 1.5 eV": 0.72}, "shares_at_the_fermi_level_percent": {"Mo 4d": 73, "Ti 3d": 10, "the rest": 17}, "states_at_the_fermi_level_per_eV_per_atom_of_its_element": {"Ti 3d": 0.38, "Mo 4d": 0.41}}, "ground_state": {"method": "r²SCAN", "program": "our DFT code", "energy_above_hull_meV_per_atom": 5, "magnetic_order": "none"}, "notes_on_the_results": {"notes": ["Within 1.5 eV of the Fermi level the density of states, per eV and atom and averaged over about 0.1 eV, is highest (1.59) at −1.45 eV. Within 1.5 eV of the Fermi level it is lowest (0.46) at +0.15 eV."]}, "run_times": {"this_property": ["Our DFT code, r²SCAN single point with density of states (8 atoms, 384 k-points, 2,475-point k-mesh for the density of states): 12 s on 16 vCPUs (AMD EPYC)."]}}